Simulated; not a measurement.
{"formula": "Sr3Au3Sn", "space_group": "C2/m", "property": "relaxed structure and formation energy", "method": {"name": "r²SCAN", "program": "dft", "known_error": "On alloys and other crystals with few anions or none in our tests, it missed measured formation enthalpies by 0.05 eV per atom and volumes by 1.5% on average. Its competing phases and elements may have used any of our builds. Put on one zero, their energies agreed within 0.13 meV per atom in nine of ten, but about one magnetic run in fifty ended in another state."}, "notes": ["A learned potential took the relaxation's first steps, and DFT finished it. No distortion of lower symmetry was looked for, except any that an order of spins or orbitals brings, so the crystal may be unstable against one.", "The values with spin–orbit coupling rest on a further run, with no atom moved. All the others leave it out.", "The hull is built from a list of measured and predicted phases of these elements, in the same method. Most of those were relaxed by a learned potential and then loosely by DFT, which in a few left the potential's cell as it was.", "In our tests the cohesive energies of 22 transition metals missed by 0.4 eV per atom on average, and a compound carries its elements' errors in proportion.", "The states at the Fermi level are averaged over about 0.1 eV.", "A label such as Sr1 counts that element's sites, in the structure's order.", "The formation energy is relative to fcc Sr (ferromagnetic in r²SCAN, unlike the real metal; the moments lower that metal by about 8 meV per Sr atom), fcc Au and grey Sn.", "Our list of phases has no other structure of this formula, so none was compared.", "r²SCAN puts grey tin, the reference for Sn, about 0.1 eV per atom too far below white tin, the metal (against the real difference in Mehl et al., arXiv:2010.07168). So a metal's formation energy can be about 0.1 eV too high for each Sn atom, as our fit to measured intermetallics also finds, with a wide scatter. That changes its energy above the hull only where elemental Sn is a competing phase."], "values": {"formation_energy_eV_per_atom": -0.76, "energy_above_hull_meV_per_atom": 59, "cohesive_energy_eV_per_atom": 3.46, "band_gap_eV": 0.0, "states_at_fermi_level_per_eV_per_atom": 0.49, "unenhanced_sommerfeld_coefficient_mJ_per_K2_per_mol_of_atoms": 1.14, "density_g_per_cm3": 8.05, "volume_Å3_per_atom": 28.65, "magnetic_order": "none", "formation_energy_with_spin_orbit_eV_per_atom": -0.763, "band_gap_with_spin_orbit_eV": 0.0, "states_at_fermi_level_with_spin_orbit_per_eV_per_atom": 0.49, "dimensions_of_bonding": 3, "is_polar": false, "nearest_neighbours_Å": {"Au–Sn": 2.74, "Au–Au": 2.89, "Sr–Au": 3.29}, "neighbours": {"Sr1": "6 Au (2 at 3.29, 2 at 3.36 and 2 at 3.37 Å), 4 Sn (2 at 3.36, 1 at 3.43 and 1 at 3.64 Å) and 4 Sr (1 at 3.86, 2 at 4.10 and 1 at 4.12 Å) [1 more Au at 3.85 Å]", "Sr2": "7 Au at 3.30 to 3.42 Å and 6 Sr (1 at 4.00, 1 at 4.04 and 4 at 4.14 Å)", "Sr3": "6 Au at 3.31 to 3.43 Å, 2 Sn at 3.53 Å and 6 Sr at 4.00 to 4.14 Å", "Au1": "3 Sn (2 at 2.74 and 1 at 2.95 Å), 1 Au at 2.91 Å and 5 Sr (2 at 3.29, 2 at 3.36 and 1 at 3.43 Å)", "Au2": "2 Au at 2.89 Å (104° apart) and 7 Sr at 3.31 to 3.42 Å", "Au3": "1 Au at 2.89 Å, 1 Sn at 2.99 Å and 7 Sr at 3.30 to 3.41 Å", "Sn": "4 Au (2 at 2.74, 1 at 2.95 and 1 at 2.99 Å) and 6 Sr at 3.36 to 3.64 Å"}, "shortest_distances_of_other_pairs_Å": {"Sn–Sn": 3.88}, "lowest_mixture_of_other_formulas": [{"formula": "SrAu", "space_group": "P2_1/m", "share_of_atoms": 0.571, "formation_energy_eV_per_atom": -0.822, "structure_is_from": "the Materials Project"}, {"formula": "SrAuSn", "space_group": "Pnma", "share_of_atoms": 0.429, "formation_energy_eV_per_atom": -0.815, "structure_is_from": "the Materials Project"}], "energy_above_that_mixture_meV_per_atom": 59}, "structure": {"cell": {"a": 11.789, "b": 4.562, "c": 15.835, "beta": 109.58}, "sites": [["Sr", "4i", 0.0232, 0, 0.3849], ["Sr", "4i", 0.1059, 0, 0.9228], ["Sr", "4i", 0.2421, 0, 0.2292], ["Au", "4i", 0.3694, 0, 0.4584], ["Au", "4i", 0.3902, 0, 0.9235], ["Au", "4i", 0.4731, 0, 0.7711], ["Sn", "4i", 0.2616, 0, 0.6018]], "relaxed_in": "r²SCAN", "before_relaxation": {"source": "a calculated one from the Alexandria database", "space_group": "C2/m", "cell": {"a": 11.958, "b": 4.604, "c": 15.803, "beta": 109.76}, "sites": [["Sr", "4i", 0.0218, 0, 0.3837], ["Sr", "4i", 0.1059, 0, 0.9231], ["Sr", "4i", 0.2412, 0, 0.2291], ["Au", "4i", 0.3718, 0, 0.4577], ["Au", "4i", 0.388, 0, 0.9233], ["Au", "4i", 0.4756, 0, 0.7703], ["Sn", "4i", 0.2622, 0, 0.5999]]}}, "notes_on_the_results": {"notes": ["No lower state came from starting with parallel spins."]}, "run_times": {"relaxation_and_ground_state": ["The learned potential PET-MAD, first guess at the structure, which DFT may not use (14 atoms): 9 s on 4 vCPUs (Intel Xeon).", "r²SCAN single point (14 atoms, 25 k-points, spin-polarised): 53 s on 4 vCPUs (Intel Xeon).", "r²SCAN single point, 4 runs (14 atoms): from 12 s (108 k-points, spin-polarised, light settings) to 25 s (288 k-points) on 16 vCPUs, summing to 77 s.", "r²SCAN relaxation (14 atoms, 120 k-points, 5 steps): 18 s on 16 vCPUs (AMD EPYC).", "r²SCAN single point with band energies (14 atoms, 120 k-points, bands at 178 k-points): 19 s on 16 vCPUs (AMD EPYC).", "r²SCAN single point with density of states (14 atoms, 54 k-points, 432-point k-mesh for the density of states): 26 s on 16 vCPUs (Intel Xeon).", "r²SCAN+SOC single point with density of states (14 atoms, 54 k-points, 432-point k-mesh for the density of states): 48 s on 16 vCPUs (AMD EPYC).", "Together these used 54 vCPU-minutes."]}}